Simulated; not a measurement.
{"series": "The residual resistivity of amorphous Ru–Si–N with about 40 at.% N", "what_changes": "the share of Si, in place of Ru", "about": "These values are gathered from the members' own records, and the series may have further members that aren't given here. A pair of members is compared in the methods that have both. The methods disagree on it if two put it in opposite orders, each by more than any stated margin, and it's otherwise too close to tell if one is within that margin. Signs are counted likewise. A percentage is null where the mean size is within the margin. Agreement between methods doesn't show that they're right.", "quantities": [{"quantity": "the residual resistivity, in µΩ·cm", "methods_and_checks": ["The Kubo–Greenwood formula on plane-wave DFT in VASP, with our own extrapolation from an added scattering rate η to none, in three glasses of about 140 atoms that a learned potential quenched, with their atoms at rest after relaxations by a learned potential and then PBEsol. The cells' scatter leaves a value unsure by several per cent or more, in all the methods alike, so close members' order is unsure. We haven't tested the size of the glass's cell, or the speed of its quench. This method missed its lab check on glasses. r²SCAN (or PBEsol, for one with moments) was off by a factor of 1.5 on average, where our limit for passing is 1.35, against the measured resistivities of 14 amorphous alloys of transition metals with Si, Al or N. It was too low for 12 of them, and sevenfold too low for the richest in Si. It also put two of Ti with Si in the wrong order, among three pairs that differ only in composition. All were of two elements, only one had N, and none had Cu, Ru, Rh, Ir, B, C, O or two transition metals."], "members": [{"member": "12.1 at.% Si", "note": "Up to 8 of a cell's light atoms ended within 1.6 Å of another, and so are bonded to each other. Its Si atoms have on average 2.1 N within 2.2 Å. So fast a quench keeps much of the melt's chemical order, and a real film may have more such bonds, and another resistivity. A relaxation stopped early, with forces of up to 0.51 eV/Å and pressures of up to 0.1 GPa.", "r²SCAN": 257.0, "PBEsol": 241.0, "LDA": 240.0}, {"member": "24.3 at.% Si", "note": "Above about 300 µΩ·cm, localisation and the functionals' too small gaps matter, so the true value may be far higher. In our lab check, glasses with 65% of Si or more came out too low, by up to sevenfold. Up to 4 of a cell's light atoms ended within 1.6 Å of another, and so are bonded to each other. Its elements have begun to part, on the scale of the whole cell, so the value may depend on the cell's size. Its Si atoms have on average 2.8 N within 2.2 Å. So fast a quench keeps much of the melt's chemical order, and a real film may have more such bonds, and another resistivity. A relaxation stopped early, with forces of up to 0.31 eV/Å and pressures of up to 0.0 GPa.", "r²SCAN": 423.0, "PBEsol": 383.0, "LDA": 380.0}], "agreement": {"margin": 10.0, "all methods": {"on_each_member's_sign": {"agree": 2, "disagree": 0}, "on_each_pair's_order": {"agree": 1, "disagree": 0}}, "PBEsol against r²SCAN": {"on_each_member's_sign": {"agree": 2, "disagree": 0}, "on_each_pair's_order": {"agree": 1, "disagree": 0}, "mean_difference": -28.0, "mean_absolute_difference_as_percent_of_the_mean_size": 8.2, "mean_absolute_difference_in_changes_between_members_as_percent_of_their_mean_size": 14.5}, "LDA against r²SCAN": {"on_each_member's_sign": {"agree": 2, "disagree": 0}, "on_each_pair's_order": {"agree": 1, "disagree": 0}, "mean_difference": -30.0, "mean_absolute_difference_as_percent_of_the_mean_size": 8.8, "mean_absolute_difference_in_changes_between_members_as_percent_of_their_mean_size": 15.7}}}]}